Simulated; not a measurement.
{"layers_of": "CN", "formula": "CN", "series": "Only the coverage changes.", "face": "CsCl-type RuSi(110)", "about": "Part of a network of reactions for the thermal atomic layer deposition of RuSi on itself. The slab was cut from the crystal at rev-vdW-DF2's lattice (a = 2.931 Å), and is 6.3 Å thick, with its lowest 50% of atoms held and Ru and Si outermost. In rev-vdW-DF2 it had the lowest surface energy of 8 endings of 5 low-index faces that aren't polar, each in its smallest cell, at chemical potentials midway between those of the film's equilibria with its two neighbouring solids. In rev-vdW-DF2's tests of this slab with Cl, CO and an adatom, a finer k-mesh than the energies' moved an energy of adsorption by up to 0.03 eV (1.5%), a wider cell (where the site was the same) by 0.02 eV (1.1%), and more held layers by 0.04 eV (2.2%), where the percentages are of those energies' mean size. The film is taken to be this form of the crystal, though it may grow in another, or be amorphous.", "method": "Plane-wave PAW DFT in our DFT code. rev-vdW-DF2 made the structures and vibrations, from starts that learned potentials proposed, and r²SCAN+rVV10, optB88-vdW and RPBE are single points on those structures. optB88-vdW is close kin to rev-vdW-DF2, so their agreement shows little. RPBE has no dispersion, so it binds large fragments too weakly, to the slab and to each other. A star marks what is adsorbed. Energies are electronic, with no zero-point energy unless they say so. PET-MAD ran with D3 dispersion. The slab is Ru32Si32, with its lowest 32 atoms held, in a cell of 0.97 nm² by 22.5 Å, with a dipole correction. Its k-mesh is 2×2 shifted for structures and 3×3 for energies, which are extrapolated from a Gaussian smearing of 0.2 eV. Each energy had a search for lower electronic states. rev-vdW-DF2's also tested for a magnet, and the other methods have spin only where it found one. Each layer is the lowest that was found with every copy whole and touching the slab, and with no atom of the slab over about 1.8 Å from its site. It has to repeat with the cell, so an order that doesn't fit is missed. Copies may not come within bonding distance, of about 1.25 single bonds, except by metal, Si or B atoms, or as bare P. Nothing here tests a layer against breaking up, or against a compound of the film.", "known_errors": ["Against 9 binding energies of H, O and small molecules on Ru, Rh and Ir, derived from measurements, the mean absolute error was 0.33 eV (29% of the mean size) in rev-vdW-DF2, 0.49 (43%) in r²SCAN+rVV10, 0.33 (29%) in optB88-vdW and 0.29 (25%) in RPBE. In rev-vdW-DF2, all of them were too strong. RPBE's error is mostly that of NH₃ and two alkanes, which it binds too weakly or not at all. In rev-vdW-DF2, 7 differences between them of over 0.2 eV (0.61 on average) were 25% off, and 100% had the right sign. So rev-vdW-DF2 missed our pass mark (0.2 eV and 25%, with differences under 50% off and 85% right in sign). Trends between faces are barely tested. No measured case had a halogen, a precursor or a large ligand, or was on Mo or a compound.", "Against the 7 densest layers seen in vacuum on Ru and Rh, the mean absolute error was 0.10 of a layer (17% of the mean size) in rev-vdW-DF2, 0.14 (23%) in r²SCAN+rVV10, 0.10 (17%) in optB88-vdW and 0.08 (14%) in RPBE. Ours end where one more molecule binds by under 30 kT, partly at assumed temperatures, and Cl's and Br's were 56% and 31% too dense in rev-vdW-DF2, though slow sticking may limit the measured ones. Against 2 measured falls of binding with coverage on Ru, the mean absolute error was 0.18 eV (41% of the mean size) in rev-vdW-DF2, 0.15 (34%) in r²SCAN+rVV10, 0.18 (40%) in optB88-vdW and 0.07 (16%) in RPBE. So rev-vdW-DF2 met our pass mark (20% in the layers, and 0.2 eV and 50% in the falls). No measured case was of a large ligand, or on Mo or a compound.", "For 42 random fragments and faces, a search twice as long from another seed differed by 0.010 eV a copy on average over 216 counts (4% of their mean change with coverage), and 0.24 at worst, where no atom of the slab had moved by over 0.8 Å. Where one had, it was 0.037 eV a copy on average over 69 counts (11% of their mean change with coverage), and 0.23 at worst.", "In 54 random cases with no spin in the narrower cells, VASP's r²SCAN+rVV10 gave the changes in a copy's mean energy with coverage within 0.011 eV of this program's on average (2.4% of their mean size), and 0.05 eV at worst."], "search": "At each count the learned potential PET-MAD began 48 to 96 relaxations, of ordered and random arrangements and of changes to the lowest. Another learned potential also ranked the lowest, with short anneals. DFT relaxed up to 5 of each count, and a lower one may exist.", "reaction": "CH4(g) + NH3(g) → CN* + 3.5 H2(g)", "how_to_read": "A further copy's energy is the mean for those added since the row before. Structures have z from the clean slab's highest atom. Only the last listed copy vibrates, with everything else still, and it needn't be a typical one.", "clean_face_in_rev-vdW-DF2": {"sides_Å": [[10.15, 0.0], [-3.38, 9.57]], "repeats_of_its_smallest_cell": 8, "work_function_eV": 5.14, "highest_atoms_Å": "Si 6.77 5.98 -2.09; Si 1.69 5.98 -2.09; Si 5.08 3.59 -2.09; Si 8.46 1.20 -2.09; Si 0.00 3.59 -2.09; Si 3.38 1.20 -2.09; Si 3.38 8.38 -2.09; Si -1.69 8.37 -2.09; Ru 4.23 5.98 -2.18; Ru -0.85 5.98 -2.18; Ru 2.54 3.59 -2.18; Ru 5.92 1.20 -2.18; Ru 7.61 3.59 -2.18; Ru 0.85 1.20 -2.18; Ru 0.85 8.37 -2.18; Ru 5.92 8.37 -2.18; Si 5.08 7.18 0.00; Si 0.00 7.18 0.00; Si 3.39 4.79 0.00; Si 6.77 2.39 0.00; Si -1.69 4.79 0.00; Si 1.69 2.39 0.00; Si 5.08 0.00 0.00; Si 0.00 0.00 0.00; Ru 5.92 4.79 -0.15; Ru 0.85 4.79 -0.15; Ru 4.23 2.39 -0.15; Ru 7.62 0.00 -0.15; Ru -0.85 2.39 -0.15; Ru 2.54 0.00 -0.15; Ru 2.54 7.18 -0.15; Ru -2.54 7.18 -0.15"}, "layers": [{"copies": 1, "per_nm²": 1.0, "each_further_copy_eV": {"rev-vdW-DF2": 2.62, "r²SCAN+rVV10": 2.94, "optB88-vdW": 2.54, "RPBE": 3.1, "range": "0.56 eV, 20% of their mean size (0.40 eV without RPBE)", "signs": "agree"}, "in_rev-vdW-DF2": {"copies_by_their_bonds": {"C to 2 Ru; N to 1 Ru": 1}, "bonds_to_the_slab_Å": {"C–Ru": "2.02 to 2.47", "N–Ru": "2.49"}, "mean_bader_charge_e": -0.61, "work_function_eV": 5.67, "largest_move_of_a_slab_atom_Å": 0.15, "the_last_copy's_wavenumbers_cm-1": "82 142 273 283 411 1939", "structure_Å": "C -1.55 8.60 1.67; N -2.13 7.77 2.30"}}, {"copies": 3, "per_nm²": 3.1, "each_further_copy_eV": {"rev-vdW-DF2": 2.71, "r²SCAN+rVV10": 3.04, "optB88-vdW": 2.62, "RPBE": 3.22, "range": "0.60 eV, 21% of their mean size (0.42 eV without RPBE)", "signs": "agree"}, "mean_of_all_copies_eV": {"rev-vdW-DF2": 2.68, "r²SCAN+rVV10": 3.0, "optB88-vdW": 2.6, "RPBE": 3.18}, "in_rev-vdW-DF2": {"copies_by_their_bonds": {"C to 2 Ru; N to 1 Ru": 3}, "bonds_to_the_slab_Å": {"C–Ru": "2.02 to 2.47", "N–Ru": "2.44 to 2.47"}, "to_the_nearest_other_copy_Å": "4.44 to 4.45", "mean_bader_charge_e": -0.57, "work_function_eV": 6.58, "largest_move_of_a_slab_atom_Å": 0.2, "the_last_copy's_wavenumbers_cm-1": "69 163 275 284 422 1937", "structure_Å": "C -1.52 8.53 1.68; N -2.09 7.68 2.28; C 5.14 3.82 1.68; N 4.53 3.00 2.28; C 3.23 8.19 1.66; N 3.82 9.03 2.28"}}, {"copies": 4, "per_nm²": 4.1, "each_further_copy_eV": {"rev-vdW-DF2": 2.71, "r²SCAN+rVV10": 3.0, "optB88-vdW": 2.65, "RPBE": 3.24, "range": "0.59 eV, 20% of their mean size (0.35 eV without RPBE)", "signs": "agree"}, "mean_of_all_copies_eV": {"rev-vdW-DF2": 2.69, "r²SCAN+rVV10": 3.0, "optB88-vdW": 2.61, "RPBE": 3.2}, "in_rev-vdW-DF2": {"copies_by_their_bonds": {"C to 2 Ru; N to 1 Ru": 4}, "bonds_to_the_slab_Å": {"C–Ru": "2.02 to 2.46", "N–Ru": "2.45 to 2.46"}, "to_the_nearest_other_copy_Å": "4.33 to 4.34", "mean_bader_charge_e": -0.56, "work_function_eV": 6.93, "largest_move_of_a_slab_atom_Å": 0.22, "the_last_copy's_wavenumbers_cm-1": "65 157 274 285 427 1949", "structure_Å": "C 6.64 5.82 1.67; N 7.23 6.66 2.28; C 1.79 6.16 1.67; N 1.20 5.32 2.28; C 8.57 1.36 1.67; N 7.98 0.53 2.28; C 3.25 1.04 1.67; N 3.84 1.88 2.28"}}, {"copies": 5, "per_nm²": 5.1, "each_further_copy_eV": {"rev-vdW-DF2": 3.24, "r²SCAN+rVV10": 3.67, "optB88-vdW": 3.02, "RPBE": 3.69, "range": "0.67 eV, 20% of their mean size (0.65 eV without RPBE)", "signs": "agree"}, "mean_of_all_copies_eV": {"rev-vdW-DF2": 2.8, "r²SCAN+rVV10": 3.14, "optB88-vdW": 2.69, "RPBE": 3.3}, "in_rev-vdW-DF2": {"copies_by_their_bonds": {"C to 1 Ru": 2, "C to 2 Ru; N to 1 Ru": 2, "C to 1 Ru and 1 Si; N to 1 Si": 1}, "bonds_to_the_slab_Å": {"C–Ru": "1.98 to 2.47", "C–Si": "2.17", "N–Ru": "2.42 to 2.44", "N–Si": "1.91"}, "to_the_nearest_other_copy_Å": "3.19 to 4.01", "mean_bader_charge_e": -0.58, "work_function_eV": 7.42, "largest_move_of_a_slab_atom_Å": 0.62, "the_last_copy_is_bonded": "C to 1 Ru and 1 Si; N to 1 Si", "the_last_copy's_wavenumbers_cm-1": "173 314 367 380 451 1830", "structure_Å": "C 5.09 3.95 1.66; N 4.44 3.15 2.25; C 7.43 7.18 1.96; N 7.31 7.24 3.12; C 5.10 10.43 1.69; N 5.71 11.29 2.25; C 1.74 6.33 1.66; N 1.12 5.50 2.23; C 0.05 9.54 1.72; N 1.10 9.53 2.31"}}, {"copies": 7, "per_nm²": 7.2, "mean_of_all_copies_eV": {"rev-vdW-DF2": 2.86, "r²SCAN+rVV10": 3.2, "optB88-vdW": 2.7, "RPBE": 3.41}, "in_rev-vdW-DF2": {"copies_by_their_bonds": {"C to 1 Ru and 1 Si; N to 1 Si": 5, "C to 1 Ru": 1, "C to 2 Ru; N to 1 Ru": 1}, "bonds_to_the_slab_Å": {"C–Ru": "1.91 to 2.39", "C–Si": "2.21 to 2.24", "N–Ru": "2.39", "N–Si": "1.88 to 1.94"}, "to_the_nearest_other_copy_Å": "2.74 to 3.37", "mean_bader_charge_e": -0.74, "work_function_eV": 7.17, "largest_move_of_a_slab_atom_Å": 1.28, "the_last_copy_is_bonded": "C to 2 Ru; N to 1 Ru", "the_last_copy's_wavenumbers_cm-1": "85 195 262 299 418 1909", "structure_Å": "C 0.49 5.07 1.75; N -0.37 5.26 2.56; C -0.48 2.16 1.93; N -0.22 1.81 3.02; C 6.32 4.55 1.76; N 7.19 4.37 2.56; C 3.84 2.65 1.75; N 3.44 3.39 2.60; C 2.91 6.89 1.72; N 3.33 6.16 2.57; C 6.85 0.21 1.74; N 5.84 0.20 2.40; C -1.98 8.61 1.57; N -2.57 7.78 2.20"}}, {"copies": 8, "per_nm²": 8.2, "mean_of_all_copies_eV": {"rev-vdW-DF2": 2.81, "r²SCAN+rVV10": 3.13, "optB88-vdW": 2.62, "RPBE": 3.38}, "in_rev-vdW-DF2": {"copies_by_their_bonds": {"C to 1 Ru and 1 Si; N to 1 Si": 8}, "bonds_to_the_slab_Å": {"C–Ru": "1.90", "C–Si": "2.25", "N–Si": "1.87"}, "to_the_nearest_other_copy_Å": "2.79", "mean_bader_charge_e": -0.86, "work_function_eV": 6.71, "largest_move_of_a_slab_atom_Å": 1.32, "the_last_copy's_wavenumbers_cm-1": "176 380 389 435 517 1840", "structure_Å": "C 6.27 4.46 1.74; N 7.15 4.33 2.56; C -0.50 9.25 1.74; N 0.38 9.11 2.56; C 3.81 2.62 1.74; N 3.39 3.39 2.56; C 2.96 6.96 1.74; N 3.38 6.18 2.56; C 7.26 0.32 1.74; N 6.39 0.46 2.56; C 0.50 5.11 1.74; N -0.38 5.24 2.56; C 7.19 7.40 1.74; N 6.77 8.18 2.56; C -0.43 2.17 1.74; N -0.01 1.39 2.56"}}, {"copies": 9, "per_nm²": 9.3, "mean_of_all_copies_eV": {"rev-vdW-DF2": 3.06, "r²SCAN+rVV10": 3.39, "optB88-vdW": 2.89, "RPBE": 3.63}, "in_rev-vdW-DF2": {"copies_by_their_bonds": {"C to 1 Ru and 1 Si; N to 1 Si": 5, "C to 1 Ru and 1 Si": 1, "C to 1 Si": 1, "C to 1 Ru": 1, "C to 2 Ru; N to 1 Ru and 1 Si": 1}, "bonds_to_the_slab_Å": {"C–Ru": "1.86 to 2.40", "C–Si": "1.89 to 2.25", "N–Ru": "2.27", "N–Si": "1.77 to 2.00"}, "to_the_nearest_other_copy_Å": "2.54 to 2.98", "mean_bader_charge_e": -0.77, "work_function_eV": 7.7, "largest_move_of_a_slab_atom_Å": 1.41, "the_last_copy_is_bonded": "C to 2 Ru; N to 1 Ru and 1 Si", "the_last_copy's_wavenumbers_cm-1": "290 335 413 488 614 1571", "structure_Å": "C -0.07 1.83 1.87; N 0.27 1.74 3.00; C -0.23 6.81 2.21; N -0.30 6.55 3.35; C 3.86 2.64 1.76; N 3.39 3.36 2.60; C 2.84 6.93 1.75; N 3.24 6.17 2.59; C 6.00 4.71 1.99; N 6.29 4.73 3.13; C 2.92 -0.06 1.76; N 3.75 -0.07 2.63; C 7.13 7.63 1.77; N 6.77 8.47 2.54; C 7.30 0.27 1.75; N 6.46 0.41 2.60; C -0.05 4.49 1.17; N -1.24 4.21 1.40"}}, {"copies": 10, "per_nm²": 10.3, "mean_of_all_copies_eV": {"rev-vdW-DF2": 3.18, "r²SCAN+rVV10": 3.51, "optB88-vdW": 3.02, "RPBE": 3.76}, "in_rev-vdW-DF2": {"copies_by_their_bonds": {"C to 1 Ru and 1 Si; N to 1 Si": 4, "C to 1 Si": 2, "C to 1 Ru": 2, "C to 1 Ru and 1 Si": 1, "C to 2 Ru; N to 1 Ru and 1 Si": 1}, "bonds_to_the_slab_Å": {"C–Ru": "1.86 to 2.34", "C–Si": "1.86 to 2.23", "N–Ru": "2.40", "N–Si": "1.75 to 1.98"}, "to_the_nearest_other_copy_Å": "2.71 to 2.96", "mean_bader_charge_e": -0.72, "work_function_eV": 8.47, "largest_move_of_a_slab_atom_Å": 1.4, "the_last_copy_is_bonded": "C to 1 Ru", "the_last_copy's_wavenumbers_cm-1": "109 121 330 356 401 2095", "structure_Å": "C 2.87 6.97 1.66; N 3.24 6.24 2.55; C 0.01 1.81 1.94; N 0.16 1.86 3.11; C 1.87 9.49 2.59; N 2.29 9.34 3.66; C 7.44 1.13 1.47; N 7.05 2.18 1.94; C -0.04 4.40 1.14; N -1.23 4.19 1.43; C -0.13 6.87 2.34; N -0.15 6.63 3.48; C 7.05 7.66 1.75; N 6.60 8.49 2.48; C 3.79 2.67 1.74; N 3.40 3.41 2.60; C 2.47 0.11 1.92; N 2.54 0.27 3.08; C 5.91 4.94 2.00; N 6.18 5.10 3.13"}}, {"copies": 12, "per_nm²": 12.3, "mean_of_all_copies_eV": {"rev-vdW-DF2": 3.33, "r²SCAN+rVV10": 3.67, "optB88-vdW": 3.15, "RPBE": 3.92}, "in_rev-vdW-DF2": {"copies_by_their_bonds": {"C to 1 Ru and 1 Si; N to 1 Si": 4, "C to 1 Ru": 4, "C to 1 Si": 4}, "bonds_to_the_slab_Å": {"C–Ru": "1.88 to 2.02", "C–Si": "1.82 to 2.42", "N–Si": "1.76"}, "to_the_nearest_other_copy_Å": "2.67 to 2.93", "mean_bader_charge_e": -0.69, "work_function_eV": 9.24, "largest_move_of_a_slab_atom_Å": 1.21, "the_last_copy_is_bonded": "C to 1 Ru and 1 Si; N to 1 Si", "the_last_copy's_wavenumbers_cm-1": "278 361 389 437 602 1810", "structure_Å": "C 0.94 3.83 1.15; N 1.50 2.83 1.51; C 4.32 8.62 1.15; N 4.88 7.61 1.51; C 5.96 4.80 1.98; N 5.77 4.98 3.12; C 0.28 6.90 2.98; N 0.68 6.63 4.04; C 4.26 2.41 1.98; N 4.08 2.58 3.12; C 1.98 9.29 2.98; N 2.37 9.02 4.04; C -1.41 4.51 2.98; N -1.02 4.24 4.04; C 2.57 0.02 1.98; N 2.39 0.19 3.12; C 9.40 1.44 1.15; N 9.96 0.43 1.51; C -2.50 7.20 1.98; N -2.69 7.37 3.12; C 7.05 2.11 2.98; N 7.44 1.84 4.04; C 2.63 6.23 1.15; N 3.19 5.22 1.51"}}, {"copies": 14, "per_nm²": 14.4, "mean_of_all_copies_eV": {"rev-vdW-DF2": 3.78, "r²SCAN+rVV10": 4.16, "optB88-vdW": 3.66, "RPBE": 4.42}, "in_rev-vdW-DF2": {"copies_by_their_bonds": {"C to 1 Ru": 6, "C to 2 Ru and 1 Si": 2, "C to 1 Ru and 1 Si": 2, "C to 1 Ru and 2 Si": 2, "C to 1 Si": 2}, "bonds_to_the_slab_Å": {"C–Ru": "1.98 to 2.21", "C–Si": "1.85 to 2.25"}, "to_the_nearest_other_copy_Å": "2.50 to 2.76", "mean_bader_charge_e": -0.53, "work_function_eV": 9.49, "largest_move_of_a_slab_atom_Å": 0.94, "the_last_copy_is_bonded": "C to 1 Si", "the_last_copy's_wavenumbers_cm-1": "139 182 340 355 408 2160", "structure_Å": "C 2.43 0.19 1.85; N 2.52 0.35 3.01; C 6.03 6.56 1.24; N 5.82 6.70 2.42; C -1.68 7.02 1.88; N -1.36 7.04 3.01; C 7.73 1.77 1.24; N 7.52 1.92 2.42; C 3.24 6.11 1.54; N 3.48 5.85 2.66; C 3.01 3.02 1.44; N 2.80 3.18 2.60; C 8.32 4.39 2.74; N 8.19 4.22 3.89; C 1.32 7.80 1.44; N 1.11 7.96 2.60; C 4.93 1.32 1.54; N 5.17 1.06 2.66; C 0.74 4.98 1.85; N 0.83 5.13 3.01; C 5.72 4.10 1.91; N 5.44 3.83 3.01; C 4.03 8.89 1.91; N 3.75 8.61 3.01; C 0.02 2.23 1.88; N 0.33 2.26 3.01; C 6.63 9.18 2.74; N 6.49 9.01 3.89"}}], "denser_layers": "The search stopped once further copies bound over 3.5 eV more weakly than a lone one on PET-MAD. Beyond 12 in the cell further copies bind over 3.5 eV more weakly than a lone one in rev-vdW-DF2, so those rows are forced packings. A real layer may saturate well before that, or take up more by rebuilding the face further.", "unevenness": "In rev-vdW-DF2 these counts lie above patches of a thinner and a denser layer: 5 (0.31 eV a cell), 7 (0.47 eV a cell), 9 (0.67 eV a cell), 10 (0.60 eV a cell). Either the copies gather into islands, or the denser layer rebuilds the face, or the cell or the search missed a lower arrangement.", "lower_structures": ["In rev-vdW-DF2, with 12 in the cell, a start in which one of the slab's atoms left its site ended 1.44 eV a cell lower, so that layer is at best metastable.", "In rev-vdW-DF2, with 14 in the cell, a start in which one of the slab's atoms left its site ended 11.34 eV a cell lower, so that layer is at best metastable."], "whether_the_methods_agree_on_further_copies": {"margin_eV": 0.05, "on_each_member's_sign": {"agree": 4, "disagree": 0}, "on_each_pair's_order": {"agree": 5, "disagree": 0, "too_close_to_tell": 1}}, "doubts": ["Some of these results are doubtful; see the notes after them."], "notes_on_the_results": {"doubts": ["With 7, 8, 9, 10, 12, 14 in the cell, atoms of the slab move by up to 1.4 Å, which the listed structures don't show. So those energies include a lifting of atoms or a rebuilding of the face, which wasn't searched for itself. They can lie several eV a cell above the lowest, so no further copy's energy is listed between such a row and the next."]}, "run_times": ["a search for a fragment's layers with the learned potential PET-MAD (92 atoms): 3,463 s on 16 vCPUs (AMD EPYC).", "anneals by molecular dynamics, and relaxations with a learned potential, and not DFT, 10 runs (66 to 92 atoms): 42 to 131 s each on one shared H100.", "relaxations with a learned potential, and not DFT, 10 runs (66 to 92 atoms): 1 to 4 s each on one shared H100.", "rev-vdW-DF2 relaxation of a slab in our DFT code, 43 runs (64 to 92 atoms): 22 to 313 s each on 16 vCPUs (AMD EPYC, Intel Xeon).", "rev-vdW-DF2 single point on a slab in our DFT code, with a search for lower electronic states, 12 runs (64 to 92 atoms): 13 to 294 s each on 16 vCPUs (AMD EPYC).", "r²SCAN+rVV10 single point on a slab in our DFT code, with a search for lower electronic states, 11 runs (64 to 92 atoms): 57 to 160 s each on 16 vCPUs (AMD EPYC).", "optB88-vdW single point on a slab in our DFT code, with a search for lower electronic states, 11 runs (64 to 92 atoms): 25 to 74 s each on 16 vCPUs (AMD EPYC, Intel Xeon).", "RPBE single point on a slab in our DFT code, with a search for lower electronic states, 11 runs (64 to 92 atoms): 15 to 39 s each on 16 vCPUs (AMD EPYC).", "rev-vdW-DF2 force constants of an adsorbate by finite differences in our DFT code, 10 runs (66 to 92 atoms): 155 to 237 s each on 16 vCPUs (AMD EPYC, Intel Xeon)."]}